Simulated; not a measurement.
{"material": "amorphous SiO₂/largely crystalline HfO₂ with an oxide layer of 75% La and 25% Ba", "family": "dipole layers between amorphous silica and largely crystalline hafnia", "design": {"dopant": "La", "codopant": "Ba", "share": 25}, "added_cations_1e14_per_cm2": {"Ba": 1.81, "La": 5.44}, "method": "Learned potentials made this structure. NEP89 quenched the two films, and PET-MAD relaxed them, and then, with every mass set to 25 u, melted the middle of the stack at 5000 K, held it at 3200 K for 4.5 ps, cooled it to 1400 K in 9 ps and then to 100 K, and relaxed it. r²SCAN at 500 eV (PAW, Γ point, dipole correction) then relaxed it for up to 12 steps, towards 0.12 eV/Å. Atoms tagged 0 stayed where the potentials put them, and those tagged 2 moved as one body. The undoped stacks' and crystalline oxides' values were calculated beforehand in the DFT code, with the same PAW files. A threshold shift is the vacuum step of a blank, which is the same stack with a layer of HfO₂, less this stack's.", "check_against_measurements": "This method missed its check: for six elements, differences between mean shifts were 0.32 V off, where 0.25 was allowed and predicting no change gives 0.44. That supports a large change's direction, and not its size. The other quantities are unchecked. No measured shift was compared for Ba.", "limits": "There is no silicon channel, gate metal or fixed charge, and the layer was put at the interface by hand. The potentials have no explicit long-range electrostatics. PET-MAD's energies favour large dipoles more than r²SCAN's do, so it probably exaggerates differences between layers. The slab's free faces can set its gap. The melt's height is fixed by an assumed volume for each oxide, which the added thickness mostly repeats.", "note": "This is one small glass. Its step scatters from glass to glass by 0.6 to 1.2 V, depending on the layer, so only the mean of many is a prediction. A state's shares are as the DFT code divides it among the atoms, and another division would give other shares.", "zero_of_the_shifts": "The blank only adds HfO₂ to HfO₂, which should shift nothing, yet its vacuum step lies 0.26 ± 0.05 V from that of the stack with no layer, for an unknown cause. So the zero of these shifts is unsure by about that much, and those from the blank were mostly more negative than the measured ones.", "threshold_shift_of_all_cells_V": {"mean": -0.888, "standard_error": 0.074, "cells": 128, "mean_from_the_stack_with_no_layer": -0.624}, "r2SCAN": {"vacuum_step_hafnia_less_silica_eV": -0.571, "slab_gap_eV": 4.24, "highest_filled_state_shares": {"O": 0.95, "Si": 0.0, "Hf": 0.04, "Ba": 0.0, "La": 0.0}, "lowest_empty_state_shares": {"O": 0.49, "Si": 0.0, "Hf": 0.3, "Ba": 0.0, "La": 0.2}, "threshold_shift_V": -1.357, "largest_force_left_eV_per_angstrom": 0.115, "dopants": {"Ba": {"effective_coordination_number": 7.12, "oxygen_bond_angstrom": 2.786, "share_of_its_oxygens_on_Si": 0.5, "share_of_its_oxygens_on_Hf": 0.69}, "La": {"effective_coordination_number": 5.34, "oxygen_bond_angstrom": 2.419, "share_of_its_oxygens_on_Si": 0.37, "share_of_its_oxygens_on_Hf": 0.74}}, "Si_O_Si_bridges": 42, "oxygens_on_one_Si": 12, "O_O_bonds": 0}, "structure_from_the_learned_potentials": {"cell_angstrom": [10.5, 10.5, 30.0], "elements": "O O O O Si O O Si Si Si O O Si O O O O Si Si O O O O O Si Si O Si O O O O O Si Si Si O Si Si Si Si O O O O O O Si O O O O O O O O O O Si Si Si O O Si O O Si O O O Si O O O O O Hf O O Hf O O O O Hf O O O O O O O Hf O Hf O Hf O O Hf O O Hf Hf Hf Hf O Hf Hf O O Hf O O Hf O O O O O O Hf Hf O Hf O O O O O Hf Hf Hf O O Hf O Hf O O Hf O O O Ba O O La O O O O La O Ba La La O La O O O La", "tags": "1011010000011000100100010110010101111111100011011001010111101110100100012111122221221221111122111222111211122112121221212111211212122222122112221111111111111111111", "positions_angstrom": [[2.182, 5.163, 10.5], [8.428, 9.501, 7.639], [1.138, 2.77, 9.883], [0.738, 8.482, 12.819], [6.46, 1.243, 6.162], [7.701, 3.037, 10.937], [7.334, 5.438, 5.88], [0.918, 10.482, 6.677], [5.293, 10.36, 8.407], [8.407, 6.592, 6.338], [3.147, 2.494, 6.246], [4.503, 2.382, 15.01], [7.335, 7.994, 11.478], [2.041, 4.934, 6.216], [6.105, 4.55, 8.129], [6.341, 0.931, 7.755], [5.203, 10.353, 10.021], [0.314, 2.493, 8.489], [7.405, 8.448, 8.334], [2.718, 2.856, 11.955], [0.814, 1.424, 7.399], [8.409, 8.034, 5.507], [5.873, 8.886, 7.946], [4.878, 5.356, 10.272], [0.693, 5.272, 7.083], [6.346, 0.135, 11.109], [5.988, 1.393, 12.095], [3.574, 0.929, 6.291], [9.287, 2.164, 8.882], [5.216, 2.813, 10.04], [3.861, 0.274, 7.766], [4.239, 6.194, 12.817], [2.281, 0.068, 5.779], [1.362, 9.316, 9.479], [1.311, 8.306, 14.38], [10.281, 8.055, 11.573], [8.777, 8.015, 12.201], [1.43, 6.443, 9.869], [8.683, 1.813, 10.36], [5.752, 2.487, 16.036], [4.123, 7.006, 14.275], [7.872, 6.982, 7.83], [10.147, 10.115, 5.728], [5.003, 0.852, 5.493], [6.546, 9.324, 12.09], [2.153, 7.905, 9.842], [0.218, 3.897, 7.748], [6.138, 2.854, 11.375], [0.537, 4.112, 12.286], [9.927, 5.966, 6.312], [1.153, 6.205, 8.311], [6.6, 6.62, 11.825], [7.592, 0.254, 5.502], [2.925, 8.121, 14.127], [3.555, 4.084, 8.256], [7.678, 0.526, 10.288], [10.458, 9.21, 10.436], [6.992, 1.433, 15.757], [1.612, 3.762, 11.153], [6.264, 4.364, 6.498], [5.336, 5.601, 11.799], [2.1, 0.043, 10.147], [0.108, 6.66, 10.833], [4.898, 4.13, 9.17], [9.728, 1.565, 11.529], [6.743, 2.852, 6.048], [3.355, 4.049, 6.631], [6.458, 3.938, 16.198], [0.94, 9.397, 7.881], [4.732, 4.597, 5.942], [8.635, 9.6, 6.03], [7.486, 8.306, 9.932], [4.57, 9.47, 22.692], [9.024, 0.52, 20.811], [10.431, 8.032, 18.307], [2.269, 2.542, 19.225], [0.79, 3.103, 17.809], [7.339, 0.724, 24.452], [2.041, 9.468, 22.486], [0.799, 2.47, 24.074], [7.338, 7.726, 24.463], [8.291, 8.04, 16.173], [7.338, 4.219, 24.458], [4.895, 4.224, 24.5], [1.385, 1.378, 20.512], [4.895, 7.718, 24.503], [4.574, 2.472, 22.687], [9.109, 0.387, 14.292], [8.805, 7.761, 20.733], [0.932, 10.062, 19.716], [2.18, 4.081, 16.713], [7.858, 5.889, 18.263], [6.044, 2.471, 24.081], [9.817, 9.47, 22.695], [2.825, 5.924, 17.202], [4.548, 5.727, 18.149], [8.344, 2.325, 20.231], [4.896, 0.723, 24.503], [7.29, 5.979, 22.503], [6.042, 9.47, 24.084], [7.783, 2.679, 18.385], [3.451, 7.875, 20.823], [8.33, 4.179, 17.041], [0.793, 5.971, 24.077], [10.44, 0.88, 15.704], [2.137, 8.43, 19.081], [6.054, 9.705, 16.694], [3.455, 7.72, 22.972], [6.038, 5.971, 24.084], [1.34, 1.311, 17.086], [2.253, 6.319, 19.171], [8.702, 7.722, 22.985], [10.263, 4.986, 17.685], [7.288, 9.472, 22.499], [7.788, 6.156, 20.275], [4.572, 5.973, 22.684], [10.151, 4.224, 24.505], [8.756, 5.41, 15.543], [2.092, 7.724, 24.45], [8.385, 4.28, 20.824], [9.818, 5.974, 22.691], [4.04, 6.068, 20.141], [9.357, 9.415, 19.315], [3.373, 0.81, 20.874], [3.458, 4.222, 22.969], [1.034, 1.943, 14.312], [6.503, 1.07, 19.817], [2.045, 2.473, 22.486], [3.873, 4.28, 20.869], [2.092, 4.218, 24.443], [7.063, 0.585, 17.794], [3.46, 0.721, 22.969], [8.706, 4.223, 22.984], [10.152, 0.722, 24.503], [9.821, 2.474, 22.691], [0.797, 9.468, 24.076], [3.817, 9.448, 18.766], [8.709, 0.722, 22.981], [2.092, 0.719, 24.44], [5.946, 6.896, 20.102], [9.788, 6.808, 16.646], [2.042, 5.977, 22.49], [10.149, 7.719, 24.507], [7.294, 2.476, 22.497], [9.08, 3.451, 13.586], [3.579, 5.836, 15.262], [1.11, 9.73, 15.091], [4.551, 2.448, 19.67], [9.074, 0.17, 17.633], [5.462, 7.692, 14.808], [9.712, 2.75, 16.372], [10.312, 2.494, 19.626], [5.471, 9.398, 20.422], [5.81, 4.112, 12.351], [3.461, 10.406, 16.342], [2.697, 3.601, 14.292], [1.22, 0.774, 12.118], [0.627, 7.077, 15.169], [7.348, 9.673, 14.684], [5.219, 1.852, 17.479], [2.496, 7.898, 17.141], [7.342, 9.21, 18.902], [6.275, 7.44, 17.21]]}, "structure_after_r2SCAN": {"cell_angstrom": [10.5, 10.5, 30.0], "elements": "O O O O Si O O Si Si Si O O Si O O O O Si Si O O O O O Si Si O Si O O O O O Si Si Si O Si Si Si Si O O O O O O Si O O O O O O O O O O Si Si Si O O Si O O Si O O O Si O O O O O Hf O O Hf O O O O Hf O O O O O O O Hf O Hf O Hf O O Hf O O Hf Hf Hf Hf O Hf Hf O O Hf O O Hf O O O O O O Hf Hf O Hf O O O O O Hf Hf Hf O O Hf O Hf O O Hf O O O Ba O O La O O O O La O Ba La La O La O O O La", "tags": "1011010000011000100100010110010101111111100011011001010111101110100100012111122221221221111122111222111211122112121221212111211212122222122112221111111111111111111", "positions_angstrom": [[2.216, 5.175, 10.479], [8.428, 9.501, 7.639], [1.176, 2.767, 9.848], [0.829, 8.304, 12.898], [6.46, 1.243, 6.162], [7.664, 3.042, 10.897], [7.334, 5.438, 5.88], [0.918, 10.482, 6.677], [5.293, 10.36, 8.407], [8.407, 6.592, 6.338], [3.147, 2.494, 6.246], [4.863, 2.422, 14.71], [7.417, 7.991, 11.45], [2.041, 4.934, 6.216], [6.105, 4.55, 8.129], [6.341, 0.931, 7.755], [5.192, 10.33, 10.017], [0.314, 2.493, 8.489], [7.405, 8.448, 8.334], [2.984, 2.894, 11.757], [0.814, 1.424, 7.399], [8.409, 8.034, 5.507], [5.873, 8.886, 7.946], [4.909, 5.39, 10.198], [0.693, 5.272, 7.083], [6.347, 0.121, 11.085], [5.982, 1.378, 12.065], [3.574, 0.929, 6.291], [9.287, 2.164, 8.882], [5.22, 2.797, 9.998], [3.861, 0.274, 7.766], [4.36, 6.383, 12.586], [2.281, 0.068, 5.779], [1.4, 9.324, 9.486], [1.585, 8.216, 14.382], [10.366, 8.021, 11.625], [8.839, 8.058, 12.224], [1.453, 6.444, 9.862], [8.65, 1.823, 10.334], [6.121, 2.519, 15.704], [4.399, 7.132, 14.059], [7.872, 6.982, 7.83], [10.147, 10.115, 5.728], [5.003, 0.852, 5.493], [6.588, 9.304, 12.045], [2.179, 7.9, 9.821], [0.218, 3.897, 7.748], [6.107, 2.846, 11.352], [0.759, 3.915, 12.332], [9.927, 5.966, 6.312], [1.153, 6.205, 8.311], [6.784, 6.547, 11.694], [7.592, 0.254, 5.502], [3.178, 8.238, 13.987], [3.555, 4.084, 8.256], [7.666, 0.521, 10.254], [10.542, 9.199, 10.513], [7.377, 1.483, 15.395], [1.761, 3.718, 11.089], [6.264, 4.364, 6.498], [5.443, 5.632, 11.688], [2.144, 0.054, 10.12], [0.128, 6.637, 10.832], [4.898, 4.13, 9.17], [9.703, 1.609, 11.481], [6.743, 2.852, 6.048], [3.355, 4.049, 6.631], [6.838, 3.966, 15.857], [0.94, 9.397, 7.881], [4.732, 4.597, 5.942], [8.635, 9.6, 6.03], [7.578, 8.34, 9.916], [4.894, 9.472, 22.354], [9.339, 0.521, 20.486], [10.752, 8.045, 18.01], [2.55, 2.694, 19.03], [1.121, 3.172, 17.578], [7.663, 0.726, 24.114], [2.365, 9.47, 22.148], [1.123, 2.473, 23.736], [7.663, 7.728, 24.126], [8.609, 8.015, 15.836], [7.662, 4.221, 24.12], [5.22, 4.226, 24.162], [1.672, 1.442, 20.228], [5.219, 7.72, 24.165], [4.898, 2.475, 22.349], [9.629, 0.468, 14.012], [9.118, 7.78, 20.397], [1.255, 10.095, 19.411], [2.442, 4.173, 16.438], [8.196, 5.979, 17.904], [6.368, 2.473, 23.743], [10.141, 9.472, 22.357], [3.049, 6.053, 16.885], [4.799, 5.742, 17.812], [8.634, 2.328, 19.928], [5.221, 0.725, 24.165], [7.614, 5.981, 22.165], [6.366, 9.472, 23.746], [8.102, 2.656, 18.066], [3.833, 7.917, 20.479], [8.665, 4.177, 16.791], [1.118, 5.973, 23.739], [10.766, 0.83, 15.645], [2.599, 8.583, 18.82], [6.405, 9.754, 16.328], [3.78, 7.723, 22.634], [6.362, 5.974, 23.746], [1.698, 1.335, 16.963], [2.551, 6.431, 18.857], [9.027, 7.724, 22.647], [10.522, 4.983, 17.537], [7.612, 9.474, 22.161], [8.107, 6.168, 19.936], [4.897, 5.975, 22.346], [10.475, 4.227, 24.167], [9.157, 5.366, 15.284], [2.416, 7.726, 24.112], [8.669, 4.294, 20.475], [10.143, 5.976, 22.353], [4.346, 6.074, 19.775], [9.714, 9.402, 19.032], [3.645, 0.828, 20.554], [3.783, 4.224, 22.631], [1.691, 1.677, 14.248], [6.826, 1.083, 19.518], [2.37, 2.475, 22.148], [4.255, 4.293, 20.529], [2.416, 4.22, 24.105], [7.385, 0.591, 17.49], [3.785, 0.723, 22.631], [9.031, 4.225, 22.646], [10.476, 0.724, 24.165], [10.145, 2.477, 22.353], [1.121, 9.47, 23.738], [4.253, 9.647, 18.503], [9.033, 0.724, 22.643], [2.416, 0.721, 24.102], [6.274, 6.888, 19.732], [10.047, 6.786, 16.482], [2.367, 5.979, 22.152], [10.474, 7.721, 24.17], [7.618, 2.479, 22.159], [9.096, 3.407, 13.468], [3.975, 5.931, 15.05], [1.251, 9.554, 15.177], [4.833, 2.414, 19.335], [9.416, 0.172, 17.272], [5.778, 7.808, 14.485], [10.081, 2.77, 16.116], [10.591, 2.495, 19.336], [5.881, 9.397, 20.137], [5.797, 4.136, 12.296], [3.79, 10.505, 15.948], [2.969, 3.59, 14.088], [1.208, 0.819, 12.125], [1.168, 6.888, 15.226], [7.793, 9.708, 14.414], [5.603, 1.869, 17.144], [3.02, 8.068, 16.906], [7.697, 9.245, 18.554], [6.516, 7.477, 16.869]]}, "run_times": ["melt and quench of 2 cells with the learned potential PET-MAD, 64 runs (163 atoms): 2,052 to 6,384 s each on 4 vCPUs (AMD EPYC, Intel Xeon).", "r²SCAN relaxation, 128 runs (163 atoms): 150 to 1,364 s each on 16 vCPUs (AMD EPYC, Intel Xeon).", "HSE06 single point, 4 runs (163 atoms): 572 to 714 s each on 16 vCPUs (AMD EPYC)."]}